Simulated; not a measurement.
{"formula": "Zn0.867Sn0.133O", "space_group": "P6_3mc", "property": "random alloy", "of": {"alloy": "Zn1-xSnxO", "x": 0.133}, "method": {"name": "r²SCAN on a special quasirandom cell of 120 atoms, at 0 K and without the entropy of mixing; the gap is HSE06's without spin–orbit coupling, self-consistent on one k-point, plus what a dense mesh adds in the end members, and with degenerate band edges averaged", "program": "The DFT code, and icet 4.0 for the arrangement", "known_error": "In our tests on 31 oxides and halides of Zn, Cd, Ga, In, Ge, Sn or Sb, HSE06's gap was nearly always narrower than the measured one, by 0.55 eV on average."}, "notes": ["The distances are means over each shared site's 4 nearest atoms in the structure that is given, and leave out any bond that the cell has formed since.", "The formation energy is relative to hcp Zn, grey Sn and O₂ molecules.", "Our list of phases has no other structure of this formula, so none was compared."], "caution": "Some of these results are doubtful; see the notes after them.", "structure": {"cell": {"a": 3.279, "c": 5.374}, "sites": [[{"Zn": 0.867, "Sn": 0.133}, "2b", "1/3", "2/3", 0], ["O", "2b", "1/3", "2/3", 0.3907]], "relaxed_in": "r²SCAN", "starting_structure": "one between the relaxed ZnO and SnO, both begun in the structure of ZnO, which is a measured one from the Crystallography Open Database"}, "values": {"band_gap_eV": 1.57, "band_gap_with_spin_orbit_eV": 1.57, "gap_type": null, "bowing_at_this_x_eV": null, "end_members_gaps_in_this_structure_eV": {"ZnO": 2.53}, "mixing_energy_meV_per_atom": 4.1, "interaction_parameter_eV_per_shared_site": 0.071, "formation_energy_eV_per_atom": -1.52, "density_g_per_cm3": 5.88, "volume_Å3_per_atom": 12.5, "volume_above_vegards_law_percent": -2.0, "mean_lengths_of_the_given_structures_bonds_Å": {"Zn–O": 2.0, "Sn–O": 2.32}}, "ground_state": {"method": "r²SCAN", "program": "dft", "energy_above_hull_meV_per_atom": 85}, "notes_on_the_results": {"notes": ["The cell didn't keep the structure that is given, since its atoms moved up to 1.2 Å from their sites, so its values are those of a distorted form.", "The valence top has only 1% of its weight at Γ and the conduction bottom has only 37% of its weight at Γ. So the gap is neither direct nor indirect, and may be that of an impurity level within ZnO's gap.", "The bowing has no value, since the end members' structures differ too much. Taken as they stand, the gaps would give 13.92 eV.", "That figure is of the gap at Γ, which is 2.53 eV in ZnO and 7.33 in SnO.", "In the form that it relaxes to, SnO has a gap of 1.61 eV.", "SnO keeps this space group, but differs much from ZnO in its atoms' places or its cell's shape, and the mixing energy and Vegard's law are taken from that form.", "By a learned potential, SnO would distort in this structure and gain 425 meV per atom. Its energy and volume leave that out, while the alloy's cell was free to distort, so the mixing energy may be too low, and the departure from Vegard's law may be the distortion's.", "Among measured and predicted phases the hull is of ZnO (P6_3mc), SnO2 (P4_2/mnm) and Sn, and lies 81 meV per atom below those end members.", "The structure is the supercell's average, in ZnO's symmetry, and the atoms lie up to 1.22 Å from its sites. A learned potential took the relaxation's first steps, and DFT finished it."]}, "run_times": {"this_property": ["r²SCAN single point, 7 runs (4 atoms): from 5 s (1,008 k-points) to 12 s (240 k-points) on 4 vCPUs, summing to 50 s.", "r²SCAN relaxation, 5 runs (4 atoms): from 5 s (245 k-points, 4 steps) to 10 s (196 k-points, 9 steps) on 4 vCPUs, summing to 38 s.", "r²SCAN relaxation (120 atoms, 2×2×2 k-mesh, 16 steps): 5.8 min on 16 vCPUs (AMD EPYC).", "r²SCAN single point with band energies, 8 runs (4 atoms): from 4 s (245 k-points, bands at 3 k-points) to 8 s (30 k-points, bands at 4 k-points) on 4 vCPUs, summing to 49 s.", "r²SCAN single point with band energies (120 atoms, 1 k-point, bands at 1 k-point): 19 s on 16 vCPUs (AMD EPYC).", "The learned potential PET-MAD, first guess at the structure, which DFT may not use (4 atoms): 13 s on 4 vCPUs (AMD EPYC).", "The learned potential PET-MAD, relaxations of the shaken end members, with the choice of their supercell (120 atoms): 5.0 min on 4 vCPUs (AMD EPYC).", "HSE06 single point with band energies, 4 runs (4 atoms, bands at 4 k-points): from 10 s (30 k-points) to 17 s (245 k-points) on 16 vCPUs (AMD EPYC), summing to 53 s.", "icet and the learned potential PET-MAD, search for a special quasirandom structure, and its relaxation to start DFT from (120 atoms): 3.5 min on 4 vCPUs (AMD EPYC).", "r²SCAN+SOC single point with band energies, 2 runs (4 atoms, 30 k-points, bands at 4 k-points): 9 s each on 4 vCPUs (AMD EPYC).", "r²SCAN+SOC single point with band energies (120 atoms, 1 k-point, bands at 1 k-point): 71 s on 16 vCPUs (AMD EPYC).", "HSE06 single point with unfolded bands (120 atoms, 1 k-point, bands at 1 k-point): 17 min on 16 vCPUs (AMD EPYC).", "Together these used 7.4 vCPU-hours.", "Its runs, timed or not, include those on its pure end members."]}}